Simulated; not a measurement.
{"material": "amorphous Si₆₅Y₂₇Al₈ oxide", "nominal_atomic_percent": {"Al": 2.83, "O": 64.6, "Si": 23.01, "Y": 9.56}, "how_its_cells_were_made": "The learned potential PET-MAD-S 1.6 cooled 6 melts of about 98 atoms (starting temperature 3800 to 4500 K) at 84 to 98 K/ps, with its pressure corrected to DFT's, to 45% of their starting temperature, and then to 300 K in a few ps. VASP, in r²SCAN+rVV10 without spin, then relaxed each glass's atoms and volume at 0 K. Springs kept the hot anions from pairing. So fast a quench leaves more disorder than a real glass has, and the composition may really crystallise or unmix.", "cell": "Number 2 of 6. One cell's values scatter about the glass's.", "atoms_in_the_cell": {"Al": 2, "O": 64, "Si": 23, "Y": 10}, "structure": {"method": "A learned potential's quench, last relaxed in r²SCAN+rVV10 by our DFT code.", "cubic_cell_side_angstrom": 11.004, "positions_angstrom": {"Al": [[10.1, 5.31, 3.63], [4.08, 3.46, 5.59]], "O": [[8.79, 5.02, 7.71], [3.75, 8.18, 7.98], [5.76, 7.23, 6.56], [10.42, 4.77, 0.95], [7.23, 7.79, 1.93], [2.94, 0.06, 8.15], [3.19, 3.8, 9.0], [0.72, 1.2, 7.04], [10.91, 9.88, 9.88], [9.92, 8.14, 8.19], [1.47, 7.96, 9.32], [8.8, 9.09, 3.6], [2.27, 7.87, 1.99], [1.72, 1.15, 10.15], [9.33, 8.84, 0.99], [5.24, 10.71, 5.6], [4.11, 2.5, 4.2], [9.48, 9.72, 6.04], [4.77, 8.71, 2.38], [6.18, 5.09, 8.44], [3.84, 6.62, 9.87], [10.23, 1.85, 10.45], [4.93, 2.31, 6.67], [8.49, 5.35, 2.84], [2.4, 10.59, 5.63], [5.88, 6.92, 4.01], [7.29, 5.2, 5.53], [4.43, 1.19, 10.0], [3.77, 3.46, 1.83], [9.99, 5.09, 5.36], [0.56, 3.75, 7.99], [0.91, 9.58, 7.39], [1.26, 1.4, 4.1], [5.34, 1.35, 2.14], [7.19, 1.33, 10.78], [6.5, 9.73, 9.79], [8.56, 2.98, 3.75], [0.27, 4.0, 3.31], [9.49, 2.4, 6.13], [8.68, 7.22, 6.15], [9.26, 0.58, 4.24], [2.6, 10.21, 2.99], [8.69, 0.14, 8.78], [6.13, 3.78, 3.03], [7.91, 6.25, 9.95], [2.5, 3.7, 6.37], [4.7, 5.04, 5.53], [0.33, 7.32, 0.55], [8.04, 3.48, 9.55], [7.49, 10.46, 1.63], [2.17, 5.93, 7.86], [7.09, 1.57, 5.44], [1.19, 2.75, 1.09], [3.21, 8.04, 4.45], [8.02, 3.44, 1.22], [0.18, 0.24, 1.16], [5.79, 3.63, 10.77], [5.18, 6.25, 1.45], [6.33, 0.6, 7.81], [0.29, 9.92, 4.11], [3.2, 10.09, 10.78], [10.99, 6.69, 3.03], [1.83, 5.31, 1.58], [7.48, 9.09, 7.6]], "Si": [[2.78, 7.14, 8.76], [0.64, 4.11, 1.71], [5.74, 7.32, 2.46], [0.59, 1.52, 0.25], [2.08, 4.28, 7.89], [7.72, 4.99, 8.94], [8.19, 9.11, 2.11], [8.91, 8.55, 6.99], [7.23, 2.92, 10.94], [8.56, 1.87, 4.92], [9.73, 10.07, 4.49], [7.7, 3.9, 2.75], [0.27, 8.88, 8.69], [8.71, 5.6, 6.19], [1.07, 6.75, 1.84], [7.25, 10.45, 8.55], [5.84, 0.99, 6.27], [5.9, 6.07, 5.42], [4.81, 2.72, 2.77], [3.08, 0.35, 9.77], [1.7, 10.95, 7.08], [1.63, 10.88, 4.17], [3.25, 8.7, 3.03]], "Y": [[5.77, 7.34, 8.79], [3.97, 4.88, 0.39], [10.05, 2.2, 8.29], [0.59, 2.94, 5.39], [1.21, 9.41, 0.54], [4.28, 8.9, 6.02], [5.52, 10.96, 0.64], [5.11, 2.86, 8.8], [9.19, 6.53, 0.76], [9.09, 10.94, 10.98]]}}, "density": {"method": "The volume that VASP's r²SCAN+rVV10 gave after the learned potential's quench.", "known_error": "It was 4% from the measured density (root mean square) in 45 oxide glasses and dense films.", "g_per_cm3": 3.26}, "thermal_conductivity": {"method": "Calculated by the harmonic theory of Allen and Feldman, in r²SCAN+rVV10 without spin, by our plane-wave PAW DFT code. That relaxed the cell's atoms again at its volume, to 0.003 eV/Å, and found its force constants by perturbation theory, at 500 eV and Γ. They were interpolated to 4×4×4 wavevectors, with the long-ranged forces of the Born charges. A mode's diffusivity sums its couplings to the others by the heat flux, and we gave that sum's delta function a Gaussian's standard deviation of 1.4 meV, which is four spacings of the lower half of the modes. The modes have Bose–Einstein statistics, and the structure is frozen at every temperature. Anharmonicity, the long free paths of sound waves, any electrons' heat and a film's interfaces are left out.", "known_error": "It usually reads low, and it failed its check on films. For about 55 bulk oxide glasses at room temperature, it gave a median 0.8 of the measured value, and 0.65 to 1.1 for eight in ten. About a quarter of those were measured as diffusivities, which we multiplied by our own heat capacities. For 19 oxide and nitride films the median was 0.8 too, but that range was 0.5 to 1.6, and it predicted the changes between one laboratory's films no better than assuming none. In–Zn and In–Ga–Zn oxides read 0.45 to 0.75, and no oxide of Hf or Zr could be checked. Other temperatures are nearly unchecked, and the cold values can be much lower still, as Si₃N₄'s was at 100 K.", "at_300_k_w_per_m_k": 0.797, "along_x_y_and_z_at_300_k_w_per_m_k": [0.799, 0.796, 0.796], "by_temperature_w_per_m_k": {"100 K": 0.435, "150 K": 0.577, "200 K": 0.675, "250 K": 0.745, "300 K": 0.797, "400 K": 0.87, "500 K": 0.916, "600 K": 0.946}}, "dielectric_response": {"method": "Perturbation theory in r²SCAN+rVV10 by our DFT code, on a shifted 2×2×2 mesh, with the ions' part from the harmonic modes at Γ. One soft mode can dominate that part in a cell.", "known_error": "These weren't themselves checked against measurements. In 356 oxide cells both constants were a median 2% above those of a method in VASP, whose static constant erred by about 25% against measured oxides. That one was 1.6 to 1.8 times too high for five of nine films with much La or Zr, and only 0.4 to 0.6 of the four highest measured constants, those of Nb₂O₅, SrTa₂O₆, LaLuO₃ and a bismuth borate.", "electronic_dielectric_constant": 2.71, "static_dielectric_constant": 8.89, "mean_born_charges_e": {"Al": 2.7, "O": -1.81, "Si": 3.25, "Y": 3.61}}, "run_times": ["r²SCAN+rVV10 relaxation, perturbation theory with a field and Allen–Feldman sums in our DFT code (99 atoms): 555 s on 16 vCPUs (AMD EPYC)."]}